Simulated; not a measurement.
{"material": "Pm-3n Mo₃Si(100) on P6₃/mmc Tb(10-11)", "family": "joints between two conductors", "design": {"substrate": "Tb", "film": "Mo3Si", "fit": 1}, "method": "One abrupt interface between two stoichiometric slabs in vacuum, at 0 K, with the film strained to the substrate. Indices are on the axes of each space group's standard setting. Each crystal was relaxed beforehand in r²SCAN+rVV10 in VASP. The learned potential PET-MAD ranked its faces and endings, and with D3 chose the arrangement, and but for magnetic metals and some other magnets set the film's thinning and inner displacements and each slab's far face, which DFT holds as they are. r²SCAN+rVV10 in our DFT code (PAW, 480 eV, dipole correction) relaxed up to 6 Å on each side of the interface, and the same atoms of each slab alone, for up to three pairs of endings. The values are those of the pair with the highest work of separation less the cost of its two cuts, which is the potential's less what the bare slabs gain in DFT.", "check_against_measurements": {"summary": "The works were compared with published values for 30 pairs. The 6 pairs of solid elements, whose values rest on estimated surface energies, were 0.27 J/m² off (root mean square), but the 24 of a metal on a carbide, nitride or boride, mostly measured as liquid drops and then raised by 28% (the median by which the solid metals' calculated surface energies exceed their liquids' measured surface tensions), were 1.3 J/m² too high on average, and their differences hardly beat predicting none (1.15 against 1.26 J/m²). The work functions of 41 faces, nearly all of elements, were 0.31 eV off, and 0.11 eV too low on average. Works between other compounds, and the distance, are unchecked. About a fifth of the library was added after this comparison: most of its magnets, ordered alloys and semimetals, every crystal of over 24 atoms, and those with Pr, Nd or a noble gas.", "properties": {"work of separation": {"bar": "missed, with an error in a change of 1.18 J/m², against a bar of 0.45 and 1.44 for predicting no change", "least_change_taken_as_resolved": "1.45 J/m²"}, "contact potential": {"bar": "missed, with an error in a change of 0.41 eV, against a bar of 0.30 and 0.82 for predicting no change", "least_change_taken_as_resolved": "0.45 eV"}}}, "known_limit": "Where our DFT code holds a lanthanide's 4f shell in the core, it uses pslibrary's PAW files with an added f projector. That projector was set by agreement with VASP, so a repeat in VASP isn't wholly independent.", "warnings": ["The 4f electrons of Tb are held in the core, as for a trivalent atom, by pslibrary's PAW files with an added f projector that was set by agreement with VASP.", "Nothing tests how far the two crystals would react in time, or whether this interface could be grown. Other faces, endings or oxygen contents can give very different values."], "substrate": {"formula": "Tb", "space_group": "P6_3/mmc", "lattice_lengths_A": [3.636, 3.636, 5.632], "face": "(10-11)", "cells_in_the_ending": 1, "outer_planes_before_relaxing": "Tb, Tb at 0.5 Å, Tb at 2.7 Å", "bare_work_function_eV": 3.24}, "film": {"formula": "Mo3Si", "space_group": "Pm-3n", "lattice_lengths_A": [4.884, 4.884, 4.884], "face": "(100)", "cells_in_the_ending": 1, "outer_planes_before_relaxing": "Mo, Mo₂Si at 1.2 Å, Mo at 2.4 Å", "on_the_relaxed_bare_face": "each element's outermost atom lies at a depth of 0.0 Å for Mo and 0.9 Å for Si", "note": "The lattice lengths are the unstrained crystal's, and the bare levels the strained film's.", "bare_work_function_eV": 4.11}, "fit": "3 cells of Mo₃Si(100) on 3 of Tb(10-11), with [011] along [2-1-1-3], in 70.4 Å² and 90 atoms; the film is strained by +2.1% and −3.6% in the plane and +0.5% along its normal", "values": {"work_of_separation_J_per_m2": 3.4, "shortest_distance_across_A": 2.83, "contact_potential_eV": 0.87}, "standard_errors": {"work_of_separation_J_per_m2": 0.08, "contact_potential_eV": 0.31, "shortest_distance_across_A": 0.02}, "definitions": {"work_of_separation_J_per_m2": "The energy to part the interface into two relaxed slabs, with the film still strained.", "shortest_distance_across_A": "The shortest distance between an atom of the substrate and one of the film.", "contact_potential_eV": "The film's work function less the substrate's, on the bare faces that join.", "standard_errors": "Rough allowances for tied endings, a field in a slab, charge in r²SCAN's bands or a semimetal's gap on the k-mesh. They aren't statistical, and leave out the method's own error."}, "search": ["the learned potential PET-MAD, with D3's dispersion, relaxed 32 placings of 2 pairs of endings, and has a work of separation of 3.35 J/m² for this one", "Tb ends, before relaxing and in one cell of its face, in Tb, Tb at 0.5 Å, Tb at 2.7 Å", "Mo₃Si ends, before relaxing and in one cell of its face, in Mo, Mo₂Si at 1.2 Å, Mo at 2.4 Å", "the potential has no spin, and was given Y in place of Tb"], "other_endings": ["in the same DFT with Mo₃Si ending in Mo₂Si, Mo at 1.2 Å, Mo₂Si at 2.4 Å, which ranks 0.26 J/m² behind: contact potential +1.49 eV and work of separation 3.25 J/m², with a bare work function of 4.73 eV for Mo₃Si and Si–Tb nearest across (its joined cell's furthest atom, of Tb, moved 0.99 Å)", "another pair of endings ties with the first, in this ranking or in the potential's alone, so its values could have come first"], "bonding": "shortest distance across 2.83 Å (Si–Tb, the film's atom first); contacts within 1.17 times their covalent radii and 0.7 Å of both atoms' shortest: Si–Tb 5.7 per nm² at 2.83–3.13 Å, Mo–Tb 24.2 per nm² at 2.88–3.45 Å", "structure": {"cell_A": [[1.818, 6.453, 0.0], [-10.908, 0.0, 0.0], [0.0, 0.0, 38.4]], "symbols": "Tb Tb Tb Tb Tb Tb Tb Tb Tb Tb Tb Tb Tb Tb Tb Tb Tb Tb Tb Tb Tb Tb Tb Tb Tb Tb Tb Tb Tb Tb Mo Mo Si Mo Mo Mo Si Mo Mo Mo Si Mo Mo Mo Si Mo Mo Mo Si Mo Mo Mo Si Mo Mo Mo Si Mo Mo Mo Si Mo Mo Mo Si Mo Mo Mo Si Mo Mo Mo Si Mo Mo Mo Si Mo Mo Mo Si Mo Mo Mo Si Mo Mo Mo Si Mo", "substrate_atoms": 30, "positions_from_the_learned_potential_A": [[-7.27, 1.07, 7.29], [-7.28, 4.54, 7.73], [-5.45, 2.57, 9.9], [-5.46, 6.04, 10.38], [-7.27, 4.1, 12.71], [-5.45, 1.13, 13.17], [-5.48, 5.57, 15.46], [-7.18, 2.52, 15.97], [-5.22, 0.6, 18.55], [-5.41, 4.22, 18.72], [-3.63, 1.07, 7.29], [-3.64, 4.54, 7.73], [-1.82, 2.57, 9.9], [-1.82, 6.04, 10.38], [-3.64, 4.1, 12.71], [-1.82, 1.13, 13.17], [-1.84, 5.74, 15.4], [-3.55, 2.72, 16.04], [-1.66, 1.3, 18.62], [-1.17, 4.55, 18.4], [0.0, 1.07, 7.29], [-0.0, 4.54, 7.73], [-9.09, 2.57, 9.9], [-9.09, 6.04, 10.38], [0.0, 4.1, 12.71], [-9.09, 1.13, 13.17], [-9.15, 5.54, 15.55], [0.04, 2.58, 15.75], [-9.29, 0.4, 18.29], [-8.88, 3.59, 18.72], [-10.13, 1.4, 31.0], [-0.36, 3.5, 31.0], [-8.58, 3.53, 31.11], [-7.37, 1.38, 30.17], [-9.64, 2.98, 28.72], [-7.53, 4.07, 28.72], [-9.49, 0.3, 28.73], [-7.37, 1.38, 27.58], [-10.1, 1.38, 26.33], [-0.4, 3.53, 26.33], [-8.58, 3.53, 26.33], [-7.37, 1.37, 25.11], [-9.64, 2.98, 23.9], [-7.52, 4.07, 23.92], [-9.49, 0.3, 23.88], [-7.37, 1.35, 22.66], [-10.08, 1.38, 21.41], [-0.4, 3.52, 21.42], [-8.59, 3.52, 21.54], [-7.4, 1.37, 20.27], [-5.89, 3.55, 31.0], [-7.03, 5.65, 31.0], [-4.34, 5.68, 31.11], [-3.13, 3.53, 30.17], [-5.39, 5.14, 28.72], [-3.29, 6.22, 28.72], [-5.25, 2.45, 28.73], [-3.13, 3.53, 27.58], [-5.86, 3.53, 26.33], [-7.07, 5.68, 26.33], [-4.34, 5.68, 26.33], [-3.12, 3.53, 25.12], [-5.39, 5.14, 23.88], [-3.29, 6.22, 23.87], [-5.24, 2.45, 23.91], [-3.12, 3.55, 22.67], [-5.9, 3.51, 21.56], [-7.07, 5.65, 21.45], [-4.33, 5.68, 21.24], [-3.08, 3.49, 20.29], [-1.65, 5.71, 31.0], [-4.61, 1.34, 31.0], [-1.92, 1.37, 31.11], [1.12, 5.68, 30.17], [-2.97, 0.83, 28.72], [-0.87, 1.92, 28.72], [-1.01, 4.6, 28.73], [1.11, 5.68, 27.58], [-1.62, 5.68, 26.33], [-4.64, 1.38, 26.33], [-1.92, 1.38, 26.33], [1.11, 5.68, 25.13], [-2.98, 0.84, 23.91], [-0.86, 1.92, 23.89], [-1.01, 4.61, 23.88], [1.11, 5.68, 22.71], [-1.6, 5.71, 21.45], [-4.59, 1.4, 21.5], [-1.89, 1.38, 21.5], [1.14, 5.68, 20.37]], "relaxed_positions_A": [[-7.27, 1.07, 7.29], [-7.28, 4.54, 7.73], [-5.45, 2.57, 9.9], [-5.46, 6.04, 10.38], [-7.27, 4.1, 12.71], [-5.45, 1.13, 13.17], [-5.47, 5.59, 15.43], [-7.16, 2.49, 15.94], [-5.18, 0.59, 18.54], [-5.44, 4.24, 18.69], [-3.63, 1.07, 7.29], [-3.64, 4.54, 7.73], [-1.82, 2.57, 9.9], [-1.82, 6.04, 10.38], [-3.64, 4.1, 12.71], [-1.82, 1.13, 13.17], [-1.85, 5.81, 15.36], [-3.55, 2.78, 16.02], [-1.67, 1.33, 18.54], [-1.14, 4.53, 18.29], [0.0, 1.07, 7.29], [-0.0, 4.54, 7.73], [-9.09, 2.57, 9.9], [-9.09, 6.04, 10.38], [0.0, 4.1, 12.71], [-9.09, 1.13, 13.17], [-9.21, 5.56, 15.57], [0.03, 2.59, 15.71], [-9.36, 0.4, 18.23], [-8.89, 3.52, 18.65], [-10.12, 1.4, 30.96], [-0.35, 3.49, 30.96], [-8.57, 3.52, 31.07], [-7.36, 1.37, 30.13], [-9.62, 2.98, 28.68], [-7.52, 4.07, 28.68], [-9.48, 0.3, 28.7], [-7.36, 1.37, 27.54], [-10.09, 1.38, 26.29], [-0.39, 3.53, 26.29], [-8.57, 3.53, 26.29], [-7.36, 1.38, 25.07], [-9.63, 2.98, 23.85], [-7.52, 4.07, 23.88], [-9.48, 0.31, 23.82], [-7.35, 1.33, 22.62], [-10.08, 1.38, 21.35], [-0.39, 3.53, 21.36], [-8.57, 3.5, 21.46], [-7.4, 1.35, 20.21], [-5.88, 3.55, 30.96], [-7.02, 5.64, 30.96], [-4.33, 5.67, 31.07], [-3.11, 3.53, 30.13], [-5.38, 5.13, 28.68], [-3.28, 6.22, 28.68], [-5.24, 2.45, 28.7], [-3.12, 3.53, 27.54], [-5.84, 3.53, 26.29], [-7.06, 5.68, 26.29], [-4.33, 5.68, 26.29], [-3.11, 3.53, 25.08], [-5.38, 5.14, 23.82], [-3.28, 6.21, 23.81], [-5.23, 2.45, 23.86], [-3.12, 3.57, 22.63], [-5.9, 3.51, 21.5], [-7.08, 5.64, 21.4], [-4.32, 5.68, 21.19], [-3.06, 3.54, 20.23], [-1.63, 5.7, 30.96], [-4.59, 1.34, 30.96], [-1.9, 1.37, 31.07], [1.13, 5.68, 30.13], [-2.96, 0.83, 28.68], [-0.85, 1.92, 28.68], [-1.0, 4.6, 28.7], [1.13, 5.68, 27.54], [-1.6, 5.68, 26.29], [-4.63, 1.38, 26.29], [-1.9, 1.38, 26.29], [1.13, 5.68, 25.09], [-2.96, 0.84, 23.85], [-0.85, 1.92, 23.84], [-1.0, 4.6, 23.82], [1.12, 5.68, 22.66], [-1.59, 5.72, 21.37], [-4.57, 1.41, 21.43], [-1.89, 1.39, 21.42], [1.15, 5.68, 20.33]], "largest_force_eV_per_A": 0.031}, "run_times": ["structure search with the learned potential PET-MAD and D3 (90 atoms): 172 s on 16 vCPUs (AMD EPYC).", "r²SCAN+rVV10 relaxation of a slab in our DFT code, 5 runs (30 to 90 atoms): 27 to 292 s each on 16 vCPUs (AMD EPYC).", "r²SCAN+rVV10 single point of a slab in our DFT code, 5 runs (30 to 90 atoms): 29 to 546 s each on 16 vCPUs (AMD EPYC)."]}